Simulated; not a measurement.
{"reaction": "[Sb(OH)₄]⁻ + C₂H₂O₄ ⇌ [Sb(C₂O₄)(OH)₂]⁻ + 2 H₂O", "what": "Exchange of hydroxide, oxide or water for C₂H₂O₄, to give Sb(III) with 1 × oxalate, at a net charge of −1", "ligand": {"name": "oxalate", "as_a_neutral_molecule": "C₂H₂O₄", "SMILES_without_its_movable_protons,_and_with_its_donors_numbered": "[O-:1]C(=[O:2])C([O-:3])=[O:4]"}, "about": "An equilibrium in water at 25 °C and infinite dilution, of the sort that decides what wet etches, cleans and polishes dissolve and keep in solution. A complex here has one central atom, and is given in its lowest form found, with whatever number of bound waters that has. Ions and ligands are crossed to fill series, so many of these species would really precipitate, polymerise or react further, or form too slowly to be seen, and none of that is considered.", "series": ["Exchange of hydroxide, oxide or water for C₂H₂O₄, to give M(III) with 1 × oxalate, at a net charge of −1", "Exchange of hydroxide, oxide or water for L, with a charge of 0, to give Sb(III) with 1 × L, at a net charge of −1", "Exchange of hydroxide, oxide or water for C₂H₂O₄, to give Sb(III) with n × oxalate, at a net charge of −1", "Exchange of hydroxide, oxide or water for C₂H₂O₄, to give Sb(III) with 1 × oxalate, at a net charge of q"], "method": {"solvent": "There are two models of the water, both inside a continuum. The fuller one gives each solute 12 explicit outer waters, beyond any that are bound to its centre. The other has no outer waters. The continuum has no hydrogen bonds, and hydrates small or highly charged ions too weakly, so without outer waters a reaction that neutralises charge is often too favourable by many powers of ten.", "structures": "The learned potential OrbMol-v2, with a cheap continuum and corrections from DFT, searched the number of bound waters, the donors, the protons' places, the shape and the conformation. The lowest forms were then relaxed in B3LYP-D4 by PySCF, in C-PCM water with SMD's radii, with def2-SVP on H to F, def2-TZVP on heavier atoms (less the main groups' f functions), and diffuse functions on N, chalcogens and halogens. They were ranked by their free energy in ωB97M-V, the main method, less 8 kJ/mol for each bound water, which is our estimate of its gain from outer waters. The lowest was given outer waters, as were any close second and any likely form with one or two more bound waters, which may last only among outer ones. The lowest of those was then taken, by that method and the potential's vibrations, or by DFT's own where those were in doubt. It's used in every method. The model with no outer waters uses the form from which that cluster was begun, which needn't be its own lowest. Except under its clusters, a species is described below as it is with no outer waters.", "outer_waters": "The learned potential searched about 250 arrangements of the outer waters on that form, and B3LYP-D4 relaxed the whole of the likeliest cluster in which the solute keeps its protons and ligands. Its vibrations are from one-sided differences of DFT's forces, less the potential's estimate of their anharmonic error. A solute X has the chemical potential of X(H₂O)₁₂, less that of (H₂O)₁₂ at a twelfth of the liquid's concentration. One minimum so stands for the liquid's many arrangements. Bound waters may come off as it relaxes, which leaves more than 12 outer ones, and those further ones are subtracted at water's own chemical potential. The solute's conformation isn't searched again among the waters, so it may keep an inner hydrogen bond that they would really open. A free ligand, or an ion with only water's ligands, usually has the mean of two or three independent searches. Any CCSD(T) value with outer waters is ωB97M-V's, plus what CCSD(T) changes in the reaction without them, in which each proton is for this counted as H₃O⁺ less H₂O. There is none if a species has another form among the waters.", "free_energies": "All methods share the terms for nuclear motion: a rigid rotor with B3LYP-D4's unscaled harmonic vibrations, from differences of its forces, with Grimme's free-rotor entropy for modes under about 100 cm⁻¹. Small imaginary wavenumbers, which waters' nearly free turns often give, count as real. The terms include the spin's multiplicity and the symmetry number, which for a complex and its clusters is that of its donors on the nearest ideal polyhedron, halved if it's chiral and its ligand isn't. A linear complex has the whole molecule's, if that is larger. Other forms, conformers and orbital degeneracy aren't counted. Solutes are at 1 mol/L, and water is the pure liquid.", "energies": "Final energies are single points by PySCF, in the def2-TZVPD basis with density fitting, in SMD's continuum of water at 25 °C, with SMD18's radii for Br and I and at least 2 Å for each metal. Elements past Kr have def2's scalar-relativistic core potentials, and there is no other relativity, no spin–orbit coupling and no counterpoise correction. The second continuum is C-PCM, with 1.2 times the van der Waals radii (1.32 Å for H, and at least 2.4 Å for metals) and no surface tensions. The values in a vacuum are on the same structures. There most ions with two or more negative charges don't bind their last electrons, which only the basis holds in. CCSD(T) is a composite estimate of its basis limit in a vacuum, with ωB97M-V's solvation energy added: Hartree–Fock in quadruple zeta, MP2's correlation extrapolated from triple and quadruple zeta (both by PySCF), and Psi4's DLPNO-CCSD(T) less its local MP2 in triple zeta, with its normal cut-offs, but for a tight one on pairs and looser ones on triples. The bases are jun-cc-pV(n+d)Z for H, B to F and Al to Cl, cc-pwCVnZ for the d block, and aug-cc-pwCVnZ less its highest diffuse shell for the heavier p block, with core potentials from Cu on. The d block's outer cores and the heavier p block's d shells are correlated, and other cores are frozen. On 14 small reactions of ours, the local approximation was 0.014 eV (0.6% of their mean size) from canonical CCSD(T) on average, and at most 0.04 eV (3%), and bound every complex a little too weakly.", "water": "With outer waters, a water molecule's chemical potential is the step from (H₂O)₁₂ to (H₂O)₁₃, by the means of about 16 searches of each. Without them, it's that of one molecule in the continuum, at 55.34 mol/L.", "properties": "Charges, spins and Wiberg's bond orders are of ωB97M-V's orbitals in SMD, in intrinsic atomic orbitals that are built on the free atoms' Hartree–Fock orbitals. The frontier levels are that calculation's too, where the lowest empty one is often a diffuse state, and the dipole is about the centre of mass.", "tests": "Of 464 species that were searched again with twice the starts, 13 came out over 14 kJ/mol lower with outer waters, which is 2.5 powers of ten in a constant, and 13 as much higher. The largest fall was 25 kJ/mol. Of 925 searches of outer waters on ions that had several, 1 ended over 25 kJ/mol above their middle one, or the lower of two. Such a stray is left out, but wouldn't be noticed in a complex with a ligand, which nearly always has only one. In 189 reactions with no outer waters, ωB97M-V/def2-QZVPPD was 2.9 kJ/mol from the main method on average (4.2% of their free energies' mean size). In 189 reactions with no outer waters, ωB97M-V by Psi4 was 0.9 kJ/mol from the main method on average (1.3% of their free energies' mean size).", "runs": "The runs below include those on rival forms, whose warnings needn't apply to the forms that are used."}, "results": [{"model": "with 12 outer waters", "equation": "[Sb(OH)₄]⁻ + C₂H₂O₄ ⇌ [Sb(C₂O₄)(OH)₂]⁻ + 2 H₂O", "known_error": "We found too few measured constants of this sort to check it. As a rough guide, this is the check of our binding constants. Against 553 binding constants that were measured, or follow from measured constants, ωB97M-V's values with 12 outer waters were 2.5 powers of ten off on average (50% of their mean size), with a mean error of +1.8.", "scatter": "Independent searches of one solute's outer waters scatter by about 6 kJ/mol, which here is a standard deviation of about 1.3 in the value.", "log₁₀ K of exchange": {"ωB97M-V": 16.2, "PBE0-D3(BJ)": 15.6, "r²SCAN-D4": 14.5, "CCSD(T)": 16.5}, "agreement": "The 4 methods agree in sign, and span 2.0, or 12% of ωB97M-V's value. They share the structures and the model of the water, whose errors aren't in that spread."}, {"model": "with no outer waters", "equation": "[Sb(OH)₄]⁻ + C₂H₂O₄ ⇌ [Sb(C₂O₄)(OH)₂]⁻ + 2 H₂O", "known_error": "We found too few measured constants of this sort to check it. As a rough guide, this is the check of our binding constants. Against 553 binding constants that were measured, or follow from measured constants, ωB97M-V's values with no outer waters were 9.3 powers of ten off on average (185% of their mean size), with a mean error of +9.3.", "log₁₀ K of exchange": {"ωB97M-V": 19.6, "PBE0-D3(BJ)": 19.8, "r²SCAN-D4": 18.8, "LC-ωPBE-D3(BJ)": 20.4, "CCSD(T)": 19.9}, "agreement": "The 5 methods agree in sign, and span 1.6, or 8% of ωB97M-V's value. They share the structures and the model of the water, whose errors aren't in that spread.", "in_another_continuum": {"ωB97M-V in C-PCM": 18.7}}], "free_energy's_parts_kJ_per_mol": {"ωB97M-V energy in a vacuum": -89.4, "ωB97M-V SMD solvation": -9.7, "B3LYP-D4 nuclear motion, with spin and symmetry": -12.7, "total with no outer waters": -111.8, "ωB97M-V change to the model with outer waters": 19.4, "total with 12 outer waters": -92.4}, "species": [{"species": "[Sb(OH)₄]⁻", "spin": "singlet", "coordination_number": 4, "shape": "seesaw", "bonds_to_the_centre": [{"donor": "OH", "B3LYP-D4_lengths_Å": [2.046, 2.047, 2.145, 2.206], "ωB97M-V_bond_orders": [0.63, 0.63, 0.52, 0.46]}], "ωB97M-V_charges_e": {"Sb": 1.53, "OH, on average": -0.63}, "most_positive_proton": {"on": "O", "ωB97M-V_charge_e": 0.38, "B3LYP-D4_bond_length_Å": 0.971}, "ωB97M-V_levels_eV": {"highest filled": -8.727, "lowest empty": 1.057}, "ωB97M-V_dipole_D": 5.67, "ωB97M-V_SMD_solvation_energy_kJ_per_mol": -292.5, "CCSD_T1_diagnostic": 0.0166, "B3LYP-D4_zero_point_energy_kJ_per_mol": 130.6, "symmetry_number": 2, "searched": {"relaxations by the learned potential": 264, "constitutions ranked by DFT": 8, "forms that DFT began to relax": 7}, "other_forms": [{"form": "[SbO(OH)₂]⁻", "spin": "singlet", "shape": "trigonal pyramidal", "donors": {"OH": 2, "O": 1}, "free_energy_above_it_with_no_outer_waters_kJ_per_mol": {"ωB97M-V": 14.5, "PBE0-D3(BJ)": 12.0, "r²SCAN-D4": 15.4, "LC-ωPBE-D3(BJ)": 11.3}}], "its_clusters_with_outer_waters": [{"hydrogen_bonds_given_to_the_outer_waters": 3, "hydrogen_bonds_taken_from_them": 6, "ωB97M-V_charge_on_them_e": -0.43, "B3LYP-D4_bonds_to_the_centre_Å": {"OH": [2.039, 2.039, 2.157, 2.272]}, "ωB97M-V_chemical_potential_less_that_with_no_outer_waters_kJ_per_mol": -0.2}, {"hydrogen_bonds_given_to_the_outer_waters": 4, "hydrogen_bonds_taken_from_them": 6, "ωB97M-V_charge_on_them_e": -0.41, "B3LYP-D4_bonds_to_the_centre_Å": {"OH": [2.044, 2.045, 2.158, 2.257]}, "ωB97M-V_chemical_potential_less_that_with_no_outer_waters_kJ_per_mol": 1.3}, {"hydrogen_bonds_given_to_the_outer_waters": 4, "hydrogen_bonds_taken_from_them": 8, "ωB97M-V_charge_on_them_e": -0.54, "B3LYP-D4_bonds_to_the_centre_Å": {"OH": [2.044, 2.053, 2.189, 2.212]}, "ωB97M-V_chemical_potential_less_that_with_no_outer_waters_kJ_per_mol": -2.4}]}, {"species": "C₂H₂O₄", "spin": "singlet", "the_ligands'_movable_protons_are_on": {"carboxyl O": 2}, "most_positive_proton": {"on": "O", "ωB97M-V_charge_e": 0.444, "B3LYP-D4_bond_length_Å": 0.978}, "ωB97M-V_most_negative_donor's_charge_e": -0.55, "ωB97M-V_levels_eV": {"highest filled": -10.83, "lowest empty": 0.26}, "ωB97M-V_dipole_D": 4.28, "ωB97M-V_SMD_solvation_energy_kJ_per_mol": -45.9, "CCSD_T1_diagnostic": 0.0162, "B3LYP-D4_zero_point_energy_kJ_per_mol": 126.8, "symmetry_number": 1, "searched": {"relaxations by the learned potential": 176, "constitutions ranked by DFT": 1, "forms that DFT began to relax": 4}, "its_clusters_with_outer_waters": [{"hydrogen_bonds_given_to_the_outer_waters": 2, "hydrogen_bonds_taken_from_them": 3, "ωB97M-V_charge_on_them_e": 0.19, "ωB97M-V_chemical_potential_less_that_with_no_outer_waters_kJ_per_mol": -1.9}, {"hydrogen_bonds_given_to_the_outer_waters": 2, "hydrogen_bonds_taken_from_them": 2, "ωB97M-V_charge_on_them_e": 0.16, "ωB97M-V_chemical_potential_less_that_with_no_outer_waters_kJ_per_mol": -6.9}, {"hydrogen_bonds_given_to_the_outer_waters": 2, "hydrogen_bonds_taken_from_them": 4, "ωB97M-V_charge_on_them_e": 0.23, "ωB97M-V_chemical_potential_less_that_with_no_outer_waters_kJ_per_mol": -8.8}]}, {"species": "[Sb(C₂O₄)(OH)₂]⁻", "spin": "singlet", "coordination_number": 4, "shape": "seesaw", "opposite_each_other": ["OH and carboxyl O of C₂O₄"], "bonds_to_the_centre": [{"donor": "carboxyl O of C₂O₄", "B3LYP-D4_lengths_Å": [2.138, 2.378], "ωB97M-V_bond_orders": [0.47, 0.26]}, {"donor": "OH", "B3LYP-D4_lengths_Å": [2.016, 2.051], "ωB97M-V_bond_orders": [0.71, 0.65]}], "ωB97M-V_charges_e": {"Sb": 1.63, "C₂O₄": -1.51, "OH, on average": -0.56}, "most_positive_proton": {"on": "O", "ωB97M-V_charge_e": 0.393, "B3LYP-D4_bond_length_Å": 0.972}, "ωB97M-V_levels_eV": {"highest filled": -9.713, "lowest empty": 0.778}, "ωB97M-V_dipole_D": 13.17, "ωB97M-V_SMD_solvation_energy_kJ_per_mol": -286.5, "CCSD_T1_diagnostic": 0.0177, "B3LYP-D4_zero_point_energy_kJ_per_mol": 134.6, "symmetry_number": 0.5, "searched": {"relaxations by the learned potential": 220, "constitutions ranked by DFT": 21, "forms that DFT began to relax": 9}, "other_forms": [{"form": "[Sb(C₂O₄)(OH)₂(H₂O)]⁻", "spin": "singlet", "shape": "square pyramidal", "donors": {"carboxyl O of C₂O₄": 2, "H₂O": 1, "OH": 2}, "free_energy_above_it_with_no_outer_waters_kJ_per_mol": {"ωB97M-V": 15.1, "PBE0-D3(BJ)": 15.8, "r²SCAN-D4": 13.7, "LC-ωPBE-D3(BJ)": 17.9}}], "B3LYP-D4_harmonic_wavenumbers_cm⁻¹": "55 75 131 137 171 206 222 230 250 263 349 477 488 504 544 584 773 786 852 897 907 1289 1408 1670 1706 3763 3765", "B3LYP-D4_atoms_Å": "Sb 0.000 0.000 0.000; O 2.279 3.068 -1.766; C 1.686 2.321 -0.997; O 1.051 1.253 -1.378; C 1.656 2.616 0.540; O 1.021 1.757 1.235; O 2.229 3.628 0.957; O 1.677 -0.909 0.654; O -0.146 -1.286 -1.591; H 1.750 -1.792 0.255; H 0.695 -1.434 -2.055", "forms_compared_with_outer_waters": {"about": "Each is from its own search, and as DFT left it. Their free energies are by ωB97M-V and the learned potential's vibrations, and are unsure by about 10 kJ/mol. ", "forms": [{"form": "[Sb(C₂O₄)(OH)₂]⁻", "spin": "singlet", "shape": "seesaw", "donors": {"carboxyl O of C₂O₄": 2, "OH": 2}, "free_energy_kJ_per_mol": 0}, {"form": "[Sb(C₂O₄)(OH)₂(H₂O)]⁻", "spin": "singlet", "shape": "square pyramidal", "donors": {"carboxyl O of C₂O₄": 2, "H₂O": 1, "OH": 2}, "free_energy_kJ_per_mol": 23}]}, "its_clusters_with_outer_waters": [{"hydrogen_bonds_given_to_the_outer_waters": 2, "hydrogen_bonds_taken_from_them": 7, "ωB97M-V_charge_on_them_e": -0.28, "B3LYP-D4_bonds_to_the_centre_Å": {"carboxyl O of C₂O₄": [2.141, 2.366], "OH": [2.014, 2.056]}, "ωB97M-V_chemical_potential_less_that_with_no_outer_waters_kJ_per_mol": -4.9}], "the_first_cluster's_B3LYP-D4_atoms_Å": "Sb 0.000 0.000 0.000; O 1.913 3.446 -1.455; C 1.294 2.622 -0.784; O 0.849 1.507 -1.262; C 1.010 2.871 0.731; O 0.412 1.919 1.321; O 1.383 3.935 1.242; O 1.780 -0.454 0.826; O 0.385 -1.205 -1.620; H 2.181 -1.287 0.461; H 1.315 -1.130 -1.955; O 4.155 0.892 0.216; H 3.279 0.538 0.486; H 4.354 1.646 0.815; O 0.512 -3.792 -0.795; H 0.363 -2.877 -1.148; H 0.455 -4.375 -1.566; O 2.277 0.255 3.416; H 3.081 -0.219 3.679; H 2.106 -0.031 2.484; O 2.945 -1.132 -2.669; H 2.650 -1.329 -3.589; H 3.290 -0.206 -2.673; O 4.226 4.696 -0.381; H 3.382 4.325 -0.711; H 4.432 4.165 0.422; O 4.785 3.077 1.814; H 4.108 3.077 2.543; H 5.651 3.086 2.247; O 3.977 1.418 -2.428; H 3.304 2.115 -2.501; H 4.081 1.297 -1.448; O 3.031 -2.636 -0.299; H 2.247 -3.213 -0.435; H 3.134 -2.183 -1.164; O 2.728 2.988 3.569; H 2.530 2.021 3.524; H 2.117 3.396 2.920; O 1.799 -1.655 -5.135; H 0.860 -1.574 -4.833; H 1.893 -2.576 -5.422; O -0.718 -1.263 -4.076; H -0.415 -1.235 -3.129; H -1.305 -2.033 -4.130; O 6.188 4.247 -2.253; H 5.485 4.417 -1.576; H 6.739 5.043 -2.237"}], "run_times": ["a search by a learned potential (OrbMol-v2, with a cheap continuum), with single points by B3LYP-D4 in C-PCM water in PySCF, 3 runs (3 to 9 atoms): 18 to 67 s each on 8 vCPUs (AMD EPYC).", "relaxation of the likeliest forms by B3LYP-D4 in C-PCM water, in PySCF, 4 runs (3 to 12 atoms): 17 to 128 s each on 4 vCPUs (AMD EPYC).", "a search by a learned potential (OrbMol-v2, with a cheap continuum), with single points and forces by B3LYP-D4 in C-PCM water in PySCF (12 atoms): 98 s on 8 vCPUs (AMD EPYC).", "vibrations by B3LYP-D4 in C-PCM water, in PySCF, 5 runs (3 to 11 atoms): 5 to 457 s each on 4 vCPUs (AMD EPYC, Intel Xeon).", "def2-TZVPD single points in PySCF, in four functionals in SMD water, and in ωB97M-V also in C-PCM and a vacuum, 13 runs (3 to 14 atoms): 11 to 345 s each on 4 vCPUs (AMD EPYC, Intel Xeon).", "a search for forms with more bound waters by a learned potential (OrbMol-v2, with a cheap continuum), with single points by B3LYP-D4 in C-PCM water in PySCF (12 atoms): 28 s on 8 vCPUs (AMD EPYC).", "a search of outer waters by a learned potential (OrbMol-v2, with a cheap continuum), 8 runs (44 to 50 atoms): 600 to 1,035 s each on 32 vCPUs (AMD EPYC).", "relaxation with outer waters by B3LYP-D4 in C-PCM water, in PySCF, 8 runs (44 to 50 atoms): 292 to 1,184 s each on 16 vCPUs (AMD EPYC, Intel Xeon).", "vibrations with outer waters by B3LYP-D4 in C-PCM water, in PySCF, 8 runs (44 to 47 atoms): 1,257 to 2,194 s each on 32 vCPUs (AMD EPYC).", "def2-TZVPD single points in PySCF, in three functionals in SMD water, 8 runs (44 to 50 atoms): 596 to 1,471 s each on 16 vCPUs (AMD EPYC, Intel Xeon).", "a search by a learned potential (OrbMol-v2, with a cheap continuum), with single points and forces by B3LYP-D4 in C-PCM water in PySCF (17 atoms): 218 s on 16 vCPUs (AMD EPYC).", "relaxation of the likeliest forms by B3LYP-D4 in C-PCM water, in PySCF (17 atoms): 559 s on 8 vCPUs (AMD EPYC).", "vibrations by B3LYP-D4 in C-PCM water, in PySCF (14 atoms): 137 s on 16 vCPUs (AMD EPYC)."]}